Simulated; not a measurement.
{"compound": "Zn2(C9H18NO)2(Et)2", "formula": "C22H46N2O2Zn2", "g_per_mol": 501.4, "ligands_with_charges_guessed_from_their_bond_lengths": {"C9H18NO": "CC1(C)CCCC(C)(C)N1[O-], bound by 1 O to 2 metal atoms", "Et": "C[CH2-], bound by 1 C"}, "crystal": "The start is a measured structure (at 100 K, Budny-Godlewski et al., 2014, doi:10.1021/om5008117; COD 4084687). As it's used here, it's in C2/c and is made of molecules, with 2 C22H46N2O2Zn2 in a primitive cell.", "method": "Plane-wave PAW DFT in VASP 6.6.1, at 520 eV, without spin–orbit coupling. rev-vdW-DF2 relaxed the crystal, with its cell and in its starting symmetry unless a mode at Γ proved clearly unstable, and the free molecule. r²SCAN-D4, r²SCAN+rVV10 and, in all but the dearest crystals, PBE0-D4 are single points on those structures. The compound is taken to stay this crystal and to evaporate whole: melting, other crystal forms, the loss of a ligand and decomposition weren't calculated, so a value doesn't show that it can be sublimed. Each molecule is in a cube that keeps it over 9 Å from its images, with a dipole correction. The crystal's k-mesh is 2×2×1 for its energies, in a primitive cell of 8.0×8.0×20.2 Å, and repeats over at least 10.5 Å for its relaxation. PBE0's exact exchange is cut off at 7 Å in both phases. No other size of molecule was tried in the vapour. Its vibrations weren't calculated, so it has no vapour pressure, and the crystal's stability is untested.", "known_errors": ["In a check against measurements, rev-vdW-DF2 met our marks for enthalpies and temperatures, but missed our mark for changes between like compounds. They're mostly halides, carbonyls, cyclopentadienyls and β-diketonates, with no amide or alkoxide. Some vibrations, single points and gases' shapes were redone after its first scores.", "On 69 measured crystals the enthalpy's mean error was 13% in rev-vdW-DF2, 13% in r²SCAN-D4, 19% in r²SCAN+rVV10 and 11% in PBE0-D4, with biases of +8%, +3%, +17% and +3%. Part of that is the measurements', as two of one compound differ by 13% on average, in the 39 that have several. In rev-vdW-DF2 the change between 92 like pairs was off by 14 kJ/mol (81% of its mean size), with the right sign in 40 of the 53 changes of 10 kJ/mol or more.", "On 29, the kelvins at which a measured pressure is reached were off by 8%, 12%, 8% and 12%, in that order of methods, and the pressures by a mean 1.0, 1.6, 1.0 and 1.7 powers of ten. For the 16 metal-organics, hypothetical packings included, log10 of the calculated pressure over the measured one averaged +1.2, +1.9, +0.1 and +2.4, and 9 M(acac)3's entropies of sublimation were 12 to 20% too high, which r²SCAN+rVV10's high enthalpies offset.", "Hypothetical packings were off by 24% in 25 enthalpies and 15% in 6 temperatures, in rev-vdW-DF2. The worst temperature, ZrBr4's, was off by -44%.", "A second DFT program, our DFT code, repeated 44 early crystals' static energies on the same structures. It differed by a mean 1.5% in r²SCAN+rVV10, but was always lower in rev-vdW-DF2: by 4 to 7% for compounds with carbon, and by up to 18% for halides.", "In small crystals, 680 eV (six tested) or finer grids (five) moved the static energies by 0.6% at most. Another 3 Å on the least vacuum and the mesh's least repeat (eleven) moved them by up to 0.3%, or 2% in SbI3. A larger cell for the vibrations moved six crystals' entropies by up to 1.6%, and their lowest optical modes by up to 7%, but in 39 whose first cell had forces of over 0.04 eV/Å it moved the entropy by up to 6%, and in 17 of those a low mode by 10 to 58%. ", "For a random 30 early molecules of over 35 atoms, a longer search of the gas's shapes, from another seed, gained at most 0.6 kJ/mol (0.3% of the static energy). "], "spin": {"net_unpaired_electrons": "0", "about": "No other spin of the crystal's own molecule was calculated. The monomer's spin was chosen separately."}, "sublimation": [{"change": "Zn2(C9H18NO)2(Et)2, crystal → Zn2(C9H18NO)2(Et)2, gas", "static_energy_kJ_per_mol": {"rev-vdW-DF2": 149.9, "r²SCAN-D4": 129.2, "r²SCAN+rVV10": 151.9, "PBE0-D4": 122.7, "range": "29.2 kJ/mol, 21% of their mean size"}, "enthalpy_at_298_K_kJ_per_mol_guessed_as_2RT_less": {"rev-vdW-DF2": 145.0, "r²SCAN-D4": 124.2, "r²SCAN+rVV10": 147.0, "PBE0-D4": 117.7, "range": "29.3 kJ/mol, 22% of their mean size"}}, {"change": "1/2 Zn2(C9H18NO)2(Et)2, crystal → ZnC11H23NO (the monomer), gas", "static_energy_kJ_per_mol": {"rev-vdW-DF2": 125.8, "r²SCAN-D4": 125.5, "r²SCAN+rVV10": 138.3, "PBE0-D4": 123.6, "range": "14.7 kJ/mol, 11% of their mean size"}, "enthalpy_at_298_K_kJ_per_mol_guessed_as_2RT_less": {"rev-vdW-DF2": 120.9, "r²SCAN-D4": 120.6, "r²SCAN+rVV10": 133.3, "PBE0-D4": 118.6, "range": "14.7 kJ/mol, 12% of their mean size"}}], "parts_of_the_first_static_energy_kJ_per_mol": {"parting_the_rigid_molecules_in_rev-vdW-DF2": 154.0, "their_relaxing_in_the_gas_in_rev-vdW-DF2": -4.0, "the_D4_term_of_r²SCAN-D4": 93.9, "the_D4_term_of_PBE0-D4": 144.7}, "in_rev-vdW-DF2": {"mean_bonds_Å": {"measured": {"Zn–O": 1.954, "Zn–C": 1.945}, "relaxed_crystal": {"Zn–O": 1.975, "Zn–C": 1.949}, "gas": {"Zn–O": 1.976, "Zn–C": 1.95}}, "crystal": {"density_g_per_cm3": 1.343, "short_contacts_between_molecules_Å": {"H···H": 2.05, "C···H": 2.76, "C···C": 3.77}, "space_group": "C2/c", "hall_symbol": "-C 2yc", "cell_Å_and_degrees": [9.962, 12.501, 20.183, 90.0, 99.465, 90.0], "fractional_sites": "Zn 0.4090 0.3490 0.3051; O 0.5993 0.3481 0.2951; N 0.1971 0.8406 0.3565; C 0.8473 0.8854 0.4417; C 0.3553 0.7207 0.2998; C 0.6678 0.1482 0.3553; C 0.3523 0.9790 0.3133; C 0.1652 0.0297 0.3755; C 0.7866 0.8465 0.3711; C 0.4566 0.8330 0.4408; C 0.3691 0.7330 0.4257; C 0.3664 0.9322 0.4367; C 0.2734 0.7383 0.3575; C 0.2718 0.9434 0.3685; H 0.7765 0.8726 0.4778; H 0.8714 0.9715 0.4425; H 0.4428 0.3434 0.4613; H 0.2944 0.7398 0.2506; H 0.3842 0.6356 0.2985; H 0.4494 0.7681 0.3057; H 0.6009 0.1632 0.3928; H 0.7196 0.0710 0.3668; H 0.6045 0.1418 0.3053; H 0.4467 0.9333 0.3134; H 0.3806 0.0639 0.3208; H 0.2897 0.9718 0.2632; H 0.1046 0.0505 0.3266; H 0.2164 0.1030 0.3970; H 0.0965 0.0017 0.4095; H 0.6950 0.8930 0.3504; H 0.7518 0.7628 0.3732; H 0.5301 0.8396 0.4057; H 0.5184 0.8267 0.4915; H 0.3067 0.7218 0.4657; H 0.4333 0.6610 0.4257; H 0.3024 0.9285 0.4766; H 0.4282 0.0058 0.4453"}, "gas": {"Zn2(C9H18NO)2(Et)2": {"search": "The learned potential OrbMol-v2 relaxed 40 shaken starts, with any groups turned, and no other isomer tried. DFT relaxed the shape that it has in the crystal's start, and the potential's lowest. They ended within 0.3 kJ/mol.", "ligand_atoms_at_bonding_distance": "Zn has 1 C and 2 O (×2)", "dipole_D": 0.0, "structure_Å": "Zn -0.034 1.160 1.031; Zn 0.034 -1.160 -1.031; O 0.397 -0.758 0.875; O -0.397 0.758 -0.875; N 0.976 -1.411 2.022; N -0.976 1.411 -2.022; C -0.127 1.928 3.855; C 0.127 -1.928 -3.855; C -0.139 -3.652 1.429; C -1.262 -1.909 2.818; C 2.793 -2.542 0.593; C 3.079 -0.272 1.587; C -2.793 2.542 -0.593; C -3.079 0.272 -1.587; C 0.139 3.652 -1.429; C 1.262 1.909 -2.818; C 0.054 2.502 2.443; C -0.054 -2.502 -2.443; C 2.195 -3.468 3.580; C -2.195 3.468 -3.580; C 0.725 -3.096 3.748; C 2.978 -2.247 3.106; C -2.978 2.247 -3.106; C -0.725 3.096 -3.748; C 0.098 -2.528 2.460; C 2.427 -1.649 1.797; C -2.427 1.649 -1.797; C -0.098 2.528 -2.460; H 0.002 2.702 4.631; H 0.597 1.124 4.064; H -1.131 1.496 3.992; H -0.002 -2.702 -4.631; H 1.131 -1.496 -3.992; H -0.597 -1.124 -4.064; H -0.414 -3.240 0.446; H -0.978 -4.283 1.765; H 0.733 -4.304 1.293; H -1.121 -1.042 3.482; H -1.885 -2.654 3.337; H -1.802 -1.579 1.918; H 2.570 -3.603 0.760; H 3.872 -2.455 0.388; H 2.262 -2.222 -0.317; H 2.753 0.427 2.373; H 2.820 0.152 0.605; H 4.175 -0.369 1.634; H -2.262 2.222 0.317; H -3.872 2.455 -0.388; H -2.570 3.603 -0.760; H -2.753 -0.427 -2.373; H -4.175 0.369 -1.634; H -2.820 -0.152 -0.605; H 0.414 3.240 -0.446; H -0.733 4.304 -1.293; H 0.978 4.283 -1.765; H 1.802 1.579 -1.918; H 1.885 2.654 -3.337; H 1.121 1.042 -3.482; H 1.041 2.989 2.352; H -0.693 3.288 2.242; H 0.693 -3.288 -2.242; H -1.041 -2.989 -2.352; H 2.306 -4.302 2.865; H 2.605 -3.831 4.537; H -2.306 4.302 -2.865; H -2.605 3.831 -4.537; H 0.638 -2.329 4.538; H 0.127 -3.966 4.070; H 2.928 -1.466 3.886; H 4.043 -2.490 2.954; H -2.928 1.466 -3.886; H -4.043 2.490 -2.954; H -0.638 2.329 -4.538; H -0.127 3.966 -4.070"}, "ZnC11H23NO (the monomer)": {"search": "The learned potential OrbMol-v2 relaxed 40 shaken starts, with its groups turned and its ligands swung about the metal. DFT relaxed the shape that it has in the crystal's start, and the potential's lowest. They ended within 0.3 kJ/mol.", "net_unpaired_electrons": 0, "ligand_atoms_at_bonding_distance": "Zn has 1 C and 1 N and 1 O", "dipole_D": 1.46, "structure_Å": "Zn -0.233 1.200 -1.326; O 1.292 0.483 -0.587; N 0.382 -0.279 0.296; C -3.124 1.376 -1.409; C 1.971 -2.252 0.038; C -0.002 -1.938 -1.448; C 2.054 0.123 2.174; C 0.123 1.644 1.772; C -1.853 1.928 -2.073; C -0.156 -2.161 2.410; C -0.398 -2.508 0.945; C -0.333 -0.659 2.607; C 0.522 -1.735 -0.019; C 0.588 0.181 1.703; H -4.034 1.811 -1.858; H -3.154 1.598 -0.331; H -3.200 0.282 -1.514; H 2.639 -1.535 -0.458; H 2.038 -3.215 -0.493; H 2.327 -2.415 1.063; H 0.673 -1.485 -2.188; H -1.009 -1.500 -1.556; H -0.078 -3.015 -1.668; H 2.176 0.750 3.071; H 2.711 0.516 1.385; H 2.380 -0.891 2.433; H 0.805 2.305 1.218; H 0.097 1.978 2.820; H -0.896 1.743 1.359; H -1.811 3.026 -1.976; H -1.856 1.715 -3.154; H 0.854 -2.477 2.722; H -0.862 -2.713 3.051; H -1.447 -2.269 0.690; H -0.258 -3.587 0.760; H -1.381 -0.391 2.379; H -0.145 -0.367 3.654"}}}, "run_times": ["r²SCAN single point on a molecule, to choose its spin, in VASP (74 atoms): 34 s on 32 vCPUs (AMD EPYC).", "rev-vdW-DF2 relaxation of a crystal and its cell in VASP (148 atoms): 711 s on 16 vCPUs (AMD EPYC).", "single points on a crystal, up to r²SCAN+rVV10, in VASP (148 atoms): 661 s on 16 vCPUs (Intel Xeon).", "single points on a crystal, up to PBE0, in VASP (148 atoms): 4,127 s on 16 vCPUs (AMD EPYC).", "rev-vdW-DF2 single point on a molecule in its crystal's shape, in VASP (74 atoms): 158 s on 32 vCPUs (Intel Xeon).", "a search of a molecule's shapes, with the learned potential OrbMol-v2, 3 runs (37 to 74 atoms): 158 to 385 s each on 8 vCPUs (AMD EPYC, Intel Xeon).", "rev-vdW-DF2 relaxation of a molecule in VASP, 2 runs (74 atoms): 872 to 1,356 s each on 32 vCPUs (Intel Xeon).", "single points on a molecule, up to r²SCAN+rVV10, in VASP (74 atoms): 584 s on 32 vCPUs (AMD EPYC).", "single points on a molecule, up to PBE0, in VASP (74 atoms): 572 s on 32 vCPUs (AMD EPYC).", "r²SCAN single point on a molecule, to choose its spin, in VASP (37 atoms): 60 s on 16 vCPUs (AMD EPYC).", "rev-vdW-DF2 relaxation of a molecule in VASP, 2 runs (37 atoms): 383 to 1,104 s each on 16 vCPUs (AMD EPYC).", "single points on a molecule, up to r²SCAN+rVV10, in VASP (37 atoms): 424 s on 16 vCPUs (AMD EPYC).", "single points on a molecule, up to PBE0, in VASP (37 atoms): 390 s on 16 vCPUs (AMD EPYC)."]}